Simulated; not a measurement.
{"formula": "BaAl2O(BO3)2", "space_group": "R32", "property": "electric field gradients and quadrupole couplings", "method": {"name": "r²SCAN", "program": "dft", "known_error": "In our tests on 74 crystals, 83 quadrupole couplings of various elements lay typically 10% from the measured ones, and within 25% four times in five, though small ones can be far off."}, "notes": ["The gradients are for atoms at rest. Vzz is the tensor's principal value of largest size. A coupling is the size of eQVzz/h, for the isotope's tabulated quadrupole moment Q (Stone, IAEA, INDC(NDS)-0833, 2021). A site's number counts its element's sites in the structure's order.", "The remaining notes are on the crystal's structure and ground state.", "The gap in r²SCAN is typically 20 to 30% too narrow, by our tests."], "caution": "Some of these results are doubtful; see the notes after them.", "values": {"sites": {"Ba": {"Vzz_1e21_V_per_m2": -3.8, "asymmetry": 0.0, "isotope": "137Ba", "quadrupole_coupling_size_MHz": 21.7, "highest_NQR_line_MHz": 10.8}, "Al": {"Vzz_1e21_V_per_m2": -2.86, "asymmetry": 0.0, "Vzz_axis": "along c (towards a neighbouring O)", "isotope": "27Al", "quadrupole_coupling_size_MHz": 10.1, "highest_NQR_line_MHz": 3.04}, "B": {"Vzz_1e21_V_per_m2": 2.71, "asymmetry": 0.0, "isotope": "11B", "quadrupole_coupling_size_MHz": 2.66, "highest_NQR_line_MHz": 1.33}, "O1": {"Vzz_1e21_V_per_m2": 4.21, "asymmetry": 0.0, "isotope": "17O", "quadrupole_coupling_size_MHz": 2.61, "highest_NQR_line_MHz": 0.782}, "O2": {"Vzz_1e21_V_per_m2": 6.87, "asymmetry": 0.92, "isotope": "17O", "quadrupole_coupling_size_MHz": 4.25, "highest_NQR_line_MHz": 1.14}}}, "structure": {"cell": {"a": 5.022, "c": 24.523}, "sites": [["Ba", "3a", 0, 0, 0], ["Al", "6c", 0, 0, 0.4315], ["B", "6c", 0, 0, 0.2632], ["O", "3b", 0, 0, 0.5], ["O", "18f", 0.0269, 0.5749, 0.9328]], "relaxed_in": "r²SCAN", "starting_structure": "a calculated one from the Materials Project"}, "ground_state": {"method": "r²SCAN", "program": "dft", "energy_above_hull_meV_per_atom": 18, "magnetic_order": "none"}, "notes_on_the_results": {"notes": ["By Löwdin's projections, Al's p orbital along the axis of Vzz holds 0.39 electrons, and the two across it 0.37 each on average. These counts move charge from anions to cations, so they compare only between sites with like neighbours, and to about 0.03 electron. So small an imbalance says little about the gradient.", "Where the asymmetry is near 1, Vzz's sign and axis say little."]}, "run_times": {"this_property": ["r²SCAN single point with electric field gradients (12 atoms, 256 k-points): 7 s on 4 vCPUs (AMD EPYC).", "r²SCAN single point (12 atoms, 256 k-points): 8 s on 4 vCPUs (AMD EPYC).", "Together these used 60 vCPU-seconds."]}}